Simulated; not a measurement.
{"formula": "LaCoGa2", "space_group": "Cmmm", "property": "orbital make-up of the electronic states", "method": {"name": "r²SCAN, with Löwdin's projections of the states", "program": "our DFT code", "known_error": "In our tests on 61 crystals, our DFT code and VASP agreed within 0.05 eV on a centre and 1 point on a share nine times in ten, but another choice of orbitals often changes a share by 10 to 60% of itself, and typically moves a centre by 0.1 eV, or by 0.3 for an early metal's d and 0.7 for a metal's p."}, "notes": ["Our DFT code projects the states on free atoms' orbitals, made orthogonal by Löwdin's method, and our own script averages over energy, so counts and shares are approximate.", "A shell's centre is the mean energy of the middle 80% of its filled states, over all its element's atoms, and its marks are the means around their 10% and 90% points. Its count includes its share of the bonds, so a formally empty shell has one too.", "Energies are from the Fermi level, and states are counted down to −12 eV, or −17 for La 5d, Ga 4s and Ga 4p. A shell may have gaps between its marks, so its centre is a mean and needn't be a level. Weight in a distant band can pull a mark far out, and the centre too.", "Densities of states are of both spins, and are converged to about 5%, except beside narrow peaks and in dips. Those at the Fermi level are averaged over about 0.1 eV, so beside a steep edge they take in its tail.", "The rest of the states lies in shells that aren't named, such as most elements' outer s, or in no orbital, as between the atoms. Most metals' empty p shells aren't projected on, so their neighbours' counts and shares take in part of that weight.", "The d shell of La is wide enough to take in part of the neighbours' states, so its weight in the filled states and at the Fermi level can be too high.", "The f shell of La is empty in the free atom, so its count is mixed in from other states, and its weight in the filled states and at the Fermi level depends much on the projection.", "The remaining notes are on the crystal's structure and ground state.", "r²SCAN puts the magnetic metals Cr, Fe and Co too low in energy beside many of their compounds, so one that has been made can seem unstable, most of all where that element is among its competing phases.", "r²SCAN can give a metal moments that are too large, or that the real one lacks, and can choose the wrong order."], "caution": "The crystal's structure or ground state is in some doubt; see the notes after the results.", "structure": {"cell": {"a": 4.244, "b": 17.671, "c": 4.26}, "sites": [["La", "4i", 0, 0.3567, 0], ["Co", "4j", 0, 0.0696, 0.5], ["Ga", "2a", 0, 0, 0], ["Ga", "2c", 0.5, 0, 0.5], ["Ga", "4j", 0, 0.2074, 0.5]], "relaxed_in": "r²SCAN", "starting_structure": "a calculated one from the Alexandria database"}, "values": {"filled_shells": {"La 5d": {"electrons_per_atom": 2.1, "centre_eV": -2.11, "lower_mark_eV": -6.5, "upper_mark_eV": -0.3}, "La 4f": {"electrons_per_atom": 0.2, "centre_eV": -1.29, "lower_mark_eV": -4.4, "upper_mark_eV": -0.2}, "Co 3d": {"electrons_per_atom": 7.8, "centre_eV": -1.86, "lower_mark_eV": -3.3, "upper_mark_eV": -0.6}, "Ga 4s": {"electrons_per_atom": 1.2, "centre_eV": -6.32, "lower_mark_eV": -8.5, "upper_mark_eV": -3.0}, "Ga 4p": {"electrons_per_atom": 2.3, "centre_eV": -2.51, "lower_mark_eV": -8.2, "upper_mark_eV": -0.5}}, "states_at_the_fermi_level_per_eV_per_atom": 0.58, "mean_states_per_eV_per_atom_in_ranges_from_the_fermi_level": {"−1.5 to 0 eV": 1.1, "−0.3 to 0 eV": 0.68, "0 to 0.3 eV": 0.52, "0 to 1.5 eV": 0.57}, "shares_at_the_fermi_level_percent": {"Co 3d": 34, "Ga 4p": 32, "La 5d": 26, "La 4f": 3, "Ga 4s": 1, "the rest": 4}, "states_at_the_fermi_level_per_eV_per_atom_of_its_element": {"La 5d": 0.59, "La 4f": 0.074, "Co 3d": 0.79, "Ga 4s": 0.013, "Ga 4p": 0.37}}, "ground_state": {"method": "r²SCAN", "program": "our DFT code", "energy_above_hull_meV_per_atom": 101, "magnetic_order": "antiferromagnetic"}, "notes_on_the_results": {"notes": ["Within 1.5 eV of the Fermi level the density of states, per eV and atom and averaged over about 0.1 eV, is highest (1.55) at −1.15 eV. It stays above half of that from −1.58 to −0.28 eV, which reaches beyond those 1.5 eV. Within 1.5 eV of the Fermi level it is lowest (0.43) at the upper end of that range.", "The remaining notes are on the crystal's structure and ground state.", "In its magnetic order, a distortion strains the crystal by up to 0.4% and shifts atoms by up to 0.02 Å, which is averaged out in the structure that is given."]}, "run_times": {"this_property": ["Our DFT code, r²SCAN single point with density of states (16 atoms, 144 k-points, 968-point k-mesh for the density of states, spin-polarised): 2.9 min on 16 vCPUs (AMD EPYC)."]}}